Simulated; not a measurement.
{"formula": "HfCr2", "space_group": "P6_3/mmc", "property": "orbital make-up of the electronic states", "method": {"name": "r²SCAN, with Löwdin's projections of the states", "program": "our DFT code", "known_error": "In our tests on 61 crystals, our DFT code and VASP agreed within 0.05 eV on a centre and 1 point on a share nine times in ten, but another choice of orbitals often changes a share by 10 to 60% of itself, and typically moves a centre by 0.1 eV, or by 0.3 for an early metal's d and 0.7 for a metal's p."}, "notes": ["Our DFT code projects the states on free atoms' orbitals, made orthogonal by Löwdin's method, and our own script averages over energy, so counts and shares are approximate.", "A shell's centre is the mean energy of the middle 80% of its filled states, over all its element's atoms, and its marks are the means around their 10% and 90% points. Its count includes its share of the bonds, so a formally empty shell has one too.", "Energies are from the Fermi level, and states are counted down to −17 eV. A shell may have gaps between its marks, so its centre is a mean and needn't be a level. Weight in a distant band can pull a mark far out, and the centre too.", "Densities of states are of both spins, and are converged to about 5%, except beside narrow peaks and in dips. Those at the Fermi level are averaged over about 0.1 eV, so beside a steep edge they take in its tail.", "The rest of the states lies in shells that aren't named, such as most elements' outer s, or in no orbital, as between the atoms. Most metals' empty p shells aren't projected on, so their neighbours' counts and shares take in part of that weight.", "These states are calculated without spin–orbit coupling, which would split Hf 5d.", "The remaining notes are on the crystal's structure and ground state.", "r²SCAN puts the magnetic metals Cr, Fe and Co too low in energy beside many of their compounds, so one that has been made can seem unstable, most of all where that element is among its competing phases.", "r²SCAN can give a metal moments that are too large, or that the real one lacks, and can choose the wrong order."], "caution": "The crystal's structure or ground state is in some doubt; see the notes after the results.", "values": {"filled_shells": {"Hf 5d": {"electrons_per_atom": 3.0, "centre_eV": -1.75, "lower_mark_eV": -3.7, "upper_mark_eV": -0.4}, "Cr 3d": {"electrons_per_atom": 5.1, "centre_eV": -1.67, "lower_mark_eV": -3.3, "upper_mark_eV": -0.5}}, "states_at_the_fermi_level_per_eV_per_atom": 0.57, "mean_states_per_eV_per_atom_in_ranges_from_the_fermi_level": {"−1.5 to 0 eV": 1.49, "−0.3 to 0 eV": 0.84, "0 to 0.3 eV": 0.6, "0 to 1.5 eV": 1.01}, "shares_at_the_fermi_level_percent": {"Cr 3d": 71, "Hf 5d": 17, "the rest": 12}, "states_at_the_fermi_level_per_eV_per_atom_of_its_element": {"Hf 5d": 0.29, "Cr 3d": 0.61}}, "structure": {"cell": {"a": 5.058, "c": 8.11}, "sites": [["Hf", "4f", "1/3", "2/3", 0.061], ["Cr", "2a", 0, 0, 0], ["Cr", "6h", 0.8306, 0.6612, 0.25]], "relaxed_in": "r²SCAN", "starting_structure": "a calculated one from the Materials Project"}, "ground_state": {"method": "r²SCAN", "program": "our DFT code", "energy_above_hull_meV_per_atom": 107, "magnetic_order": "antiferromagnetic"}, "notes_on_the_results": {"notes": ["Within 1.5 eV of the Fermi level the density of states, per eV and atom and averaged over about 0.1 eV, is highest (1.84) at −1.10 eV. It stays above half of that from −2.18 to −0.18 eV, which reaches beyond those 1.5 eV. Within 1.5 eV of the Fermi level it is lowest (0.57) at the Fermi level.", "The remaining notes are on the crystal's structure and ground state.", "Another structure of this formula, one from the Materials Project in space group Fd-3m, lies 22 meV per atom below the crystal.", "In its magnetic order, a distortion strains the crystal by up to 0.4%, which is averaged out in the structure that is given."]}, "run_times": {"this_property": ["Our DFT code, r²SCAN single point with density of states (24 atoms, 140 k-points, 832-point k-mesh for the density of states, spin-polarised): 4.5 min on 16 vCPUs (AMD EPYC)."]}}